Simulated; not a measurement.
{"formula": "MnBr2F8", "space_group": "P-1", "property": "band gap", "method": {"name": "HSE06, without phonons or spin–orbit coupling", "program": "dft", "known_error": "In our tests on 44 magnetic insulators of 3d metals, HSE06 missed the measured gap, mostly an edge of absorption, by 0.7 eV on average, and was usually too wide."}, "notes": ["The least direct gap is taken within one spin.", "HSE06's band edges were sought on its k-mesh, at points where the ground state's bands lie at or near their edges, and where its own levels pointed to a narrower gap. So a place that symmetry doesn't fix is usually taken from those bands, and is only rough.", "Coordinates of k are in the reciprocal axes of the conventional cell.", "The remaining notes are on the crystal's structure and ground state.", "r²SCAN+rVV10 can choose the wrong magnetic order, or give one to a crystal that really has none."], "caution": "The crystal's structure or ground state is in some doubt; see the notes after the results.", "structure": {"cell": {"a": 4.889, "b": 5.565, "c": 6.452, "alpha": 112.21, "beta": 96.29, "gamma": 98.89}, "sites": [["Mn", "1a", 0, 0, 0], ["Br", "2i", 0.2442, 0.201, 0.5755], ["F", "2i", 0.1606, 0.7694, 0.8077], ["F", "2i", 0.2002, 0.2982, 0.8751], ["F", "2i", 0.2968, 0.0646, 0.2472], ["F", "2i", 0.3756, 0.6063, 0.3371]], "relaxed_in": "r²SCAN+rVV10", "starting_structure": "a calculated one from the Alexandria database"}, "values": {"band_gap_eV": 2.0, "gap_type": "between opposite spins", "valence_top_at": "near k = (0.2, 0.49, −0.27)", "conduction_bottom_at": "near k = (−0.23, 0.08, 0.27)", "least_direct_gap_eV": 2.74, "least_direct_gap_at": "zone-boundary point k = (0.5, 0, −0.5)"}, "ground_state": {"method": "r²SCAN+rVV10", "program": "dft", "energy_above_hull_meV_per_atom": 225, "band_gap_eV": 1.03, "magnetic_order": "ferromagnetic", "kind_of_order_is_decided_in_this_method": false}, "notes_on_the_results": {"notes": ["The valence top is in the majority spin, and the conduction bottom in the other.", "The remaining notes are on the crystal's structure and ground state.", "The crystal's relaxation moved far from the starting structure.", "The magnetic order is undecided, since the lowest states are too close to rank with confidence."]}, "run_times": {"this_property": ["HSE06 single point with band energies (11 atoms, 45 k-points, bands at 11 k-points, spin-polarised): 37 s on 16 vCPUs (Intel Xeon)."]}}